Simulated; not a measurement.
{"formula": "CsAgUS3", "space_group": "Cmcm", "property": "refractive index and optical absorption", "method": {"name": "r²SCAN+rVV10 by independent particles, moved to HSE06's gap, without excitons, local fields, phonons or spin–orbit coupling", "program": "dft", "known_error": "In our test on PbTe, whose gap spin–orbit coupling nearly closes, this method falsely made it a solar cell of 28% efficiency."}, "notes": ["Spin–orbit coupling, which is left out, splits a partly filled f shell, and may change the gap and this spectrum markedly.", "The onsets share the error of HSE06's gap. We have no test on such magnets, and in our tests on four magnetic dioxides of actinides HSE06 missed the measured gap by 0.3 eV on average.", "Coordinates of k are in the reciprocal axes of the conventional cell.", "The remaining notes are on the crystal's structure and ground state.", "A partly filled 5f shell has several states in r²SCAN, and a calculation can end in one that is up to 0.1 eV per atom above the lowest, with another gap and another ranking of the magnetic orders.", "The ground state's moments on uranium are the spins alone, without the orbital moments that spin–orbit coupling brings. The real moments on uranium, and their order, may be quite different, or they may vanish.", "r²SCAN puts the filled 5f levels of uranium too high and the empty ones too low, so the real gap may be much wider than r²SCAN's.", "The ground state's two gaps alone don't show whether spin–orbit coupling has inverted the bands.", "With spin–orbit coupling a gap in r²SCAN+rVV10 is usually too narrow, unless the bands are inverted, so it needn't be nearer the real one than the gap without.", "r²SCAN+rVV10 can choose the wrong magnetic order, or give one to a crystal that really has none."], "caution": "Some of these results are doubtful; see the notes after them.", "structure": {"cell": {"a": 4.098, "b": 15.137, "c": 10.534}, "sites": [["Cs", "4c", 0, 0.2593, 0.25], ["Ag", "4c", 0, 0.5461, 0.25], ["U", "4a", 0, 0, 0], ["S", "4c", 0, 0.9464, 0.25], ["S", "8f", 0, 0.3816, 0.5393]], "relaxed_in": "r²SCAN+rVV10", "starting_structure": "a measured one from the Crystallography Open Database"}, "values": {"refractive_index_at_long_wavelengths": 2.28, "electronic_permittivity": 5.21, "refractive_index_at_589_nm": 2.46, "refractive_index_at_589_nm_by_polarisation": {"along a": 2.55, "along b": 2.17, "along c": 2.63}, "birefringence_at_long_wavelengths": 0.285, "birefringence_at_589_nm": 0.462, "abbe_number": null, "onset_of_direct_absorption_at_1_per_μm_eV": 2.46, "onset_above_band_gap_eV": 0.22, "onset_of_direct_absorption_at_10_per_μm_eV": 2.61, "direct_absorption_at_589_nm_per_μm": 0, "efficiency_of_an_ideal_solar_cell_0.5_μm_thick_by_direct_absorption_percent": 12.1}, "ground_state": {"method": "r²SCAN+rVV10", "program": "dft", "energy_above_hull_meV_per_atom": 0, "magnetic_order": "ferromagnetic", "kind_of_order_is_decided_in_this_method": false}, "notes_on_the_results": {"notes": ["Spin–orbit coupling takes much of r²SCAN+rVV10's gap, so this spectrum, which lacks it, may be far from the real one.", "Every transition is moved up by 1.83 eV, which makes the least direct gap 2.38 eV, as in HSE06. The band gap in HSE06 is 2.24 eV, and without phonons nothing is absorbed between the two.", "The transition across r²SCAN+rVV10's least direct gap, at the zone-boundary point k = (0.5, 0.5, 0), is forbidden or nearly so: its Kane energy 2|p|²/m is under 0.01 eV. No transition at that point up to 3.0 eV higher has a mean Kane energy of 1 eV.", "Some polarisation reaches 1 per μm at 2.44 eV, and at 2.62 eV all of them do, a spread of 0.17 eV. By axis, it is first reached at 2.46 eV along a, 2.62 eV along b and 2.44 eV along c.", "Up to 9 eV, the mean ε₂, smoothed, has peaks of 2.5 at 2.8 eV, 2.1 at 4.2 eV and 5.9 at 6.8 eV.", "The mean index rises by 0.3646 from 656 to 486 nm, for an Abbe number of 4.0, which doesn't count, since the crystal absorbs at or near those wavelengths.", "Sunlight (AM1.5G) offers 10.0 mA/cm² above the band gap of 2.24 eV, of which a film 500 nm thick on a mirror, with no reflection at its front, absorbs 6.8 by direct transitions. With only the radiative loss of a perfect absorber with that gap, a film's efficiency would be 12.1%. That is as uncertain as the absorption near the edge.", "The shift exceeds the gap that it corrects, so the strength of the absorption near the edge is uncertain. Where that absorption is strong, the index is uncertain too, even at long wavelengths. In a magnet one shift for all transitions is crude, and those within an ion's own shell, which colour many such crystals, are missing. With uranium, spin–orbit coupling could lower the edge by anything from almost nothing to about 1.2 eV, depending on which states form it. If p, d or f levels of uranium form a band edge, spin–orbit coupling mixes them, which can brighten a weak or forbidden transition, though not one that parity forbids, and can shrink the spread between polarisations. r²SCAN+rVV10 misplaces the f levels of uranium, so the transitions from or to them are unreliable.", "The remaining notes are on the crystal's structure and ground state.", "The magnetic order is undecided, since the lowest states are too close to rank with confidence."]}, "run_times": {"this_property": ["HSE06 single point with band energies, 2 runs (12 atoms, 24 k-points, bands at 4 k-points, spin-polarised): 11 to 12 min each on 16 vCPUs (AMD EPYC).", "PBEsol+U single point, 2 runs (12 atoms, 10 k-points, spin-polarised): 45 s to 2.5 min each on 4 vCPUs (Intel Xeon).", "PBEsol+U search for the lowest filling of the orbitals (12 atoms, 10 k-points, spin-polarised, light settings): 9.6 min on 4 vCPUs (Intel Xeon).", "r²SCAN+rVV10 single point with independent-particle optics, 2 runs (12 atoms, 120 k-points, spin-polarised): 3.1 min (1 k-point for the optics, 43 empty bands) and 8.6 min (83 empty bands) on 16 vCPUs (AMD EPYC).", "Together these used 10 vCPU-hours."]}}